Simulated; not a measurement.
{"formula": "K2AcSbTe4", "space_group": "P2/m", "property": "orbital make-up of the electronic states", "method": {"name": "r²SCAN+rVV10, with Löwdin's projections of the states", "program": "our DFT code", "known_error": "In our tests on 61 crystals, our DFT code and VASP agreed within 0.05 eV on a centre and 1 point on a share nine times in ten, but another choice of orbitals often changes a share by 10 to 60% of itself, and typically moves a centre by 0.1 eV, or by 0.3 for an early metal's d and 0.7 for a metal's p."}, "notes": ["Our DFT code projects the states on free atoms' orbitals, made orthogonal by Löwdin's method, and our own script averages over energy, so counts and shares are approximate.", "A shell's centre is the mean energy of the middle 80% of its filled states, over all its element's atoms, and its marks are the means around their 10% and 90% points. Its count includes its share of the bonds, so a formally empty shell has one too.", "Energies are from the valence-band top, and states are counted down to −12 eV, or −17 for K 3p, Ac 6d, Sb 5s, Sb 5p, Te 5s and Te 5p. A shell may have gaps between its marks, so its centre is a mean and needn't be a level. Weight in a distant band can pull a mark far out, and the centre too.", "The shares of the highest filled and the lowest empty state are means over any states that are degenerate with them. Those within 0.3 eV can differ, since a flatter band nearby can outweigh that state.", "The rest of the states lies in shells that aren't named, such as most elements' outer s, or in no orbital, as between the atoms. Most metals' empty p shells aren't projected on, so their neighbours' counts and shares take in part of that weight.", "The d shell of Ac is wide enough to take in part of the neighbours' states, so its weight in the filled states can be too high.", "The f shell of Ac is empty in the free atom, so its count is mixed in from other states, and its weight in the filled states depends much on the projection.", "These states are calculated without spin–orbit coupling, which would split Sb 5p and Te 5p.", "The remaining notes are on the crystal's structure and ground state.", "The gap in r²SCAN+rVV10 is typically 20 to 30% too narrow, by our tests.", "With spin–orbit coupling a gap in r²SCAN+rVV10 is usually too narrow, so it needn't be nearer the real one than the gap without."], "values": {"filled_shells": {"K 3p": {"electrons_per_atom": 6.0, "centre_eV": -13.59, "lower_mark_eV": -13.9, "upper_mark_eV": -13.3}, "Ac 6d": {"electrons_per_atom": 1.9, "centre_eV": null, "lower_mark_eV": null, "upper_mark_eV": -0.6}, "Ac 5f": {"electrons_per_atom": 0.4, "centre_eV": -2.26, "lower_mark_eV": -9.7, "upper_mark_eV": -0.3}, "Sb 5s": {"electrons_per_atom": 2.0, "centre_eV": -8.13, "lower_mark_eV": -11.0, "upper_mark_eV": -1.3}, "Sb 5p": {"electrons_per_atom": 2.5, "centre_eV": null, "lower_mark_eV": null, "upper_mark_eV": -2.0}, "Te 5s": {"electrons_per_atom": 1.8, "centre_eV": -9.88, "lower_mark_eV": -10.8, "upper_mark_eV": -8.3}, "Te 5p": {"electrons_per_atom": 4.7, "centre_eV": -1.3, "lower_mark_eV": -3.1, "upper_mark_eV": -0.4}}, "shares_within_0.3_eV_of_the_valence_band_top_percent": {"Te 5p": 78, "Sb 5s": 11, "Ac 6d": 5, "Ac 5f": 3, "Sb 5p": 1, "the rest": 2}, "shares_within_0.3_eV_of_the_conduction_band_bottom_percent": {"Sb 5p": 53, "Te 5p": 21, "Te 5s": 9, "Ac 6d": 2, "Ac 5f": 2, "the rest": 13}, "shares_of_the_highest_filled_state_percent": {"Te 5p": 78, "Sb 5s": 15, "Ac 5f": 4, "the rest": 3}, "shares_of_the_lowest_empty_state_percent": {"Sb 5p": 57, "Te 5p": 11, "Te 5s": 11, "Ac 6d": 4, "the rest": 17}}, "structure": {"cell": {"a": 8.08, "b": 4.645, "c": 8.559, "beta": 108.24}, "sites": [["K", "1a", 0, 0, 0], ["K", "1e", 0.5, 0.5, 0], ["Ac", "1f", 0, 0.5, 0.5], ["Sb", "1g", 0.5, 0, 0.5], ["Te", "2m", 0.2583, 0, 0.723], ["Te", "2n", 0.2788, 0.5, 0.2868]], "relaxed_in": "r²SCAN+rVV10", "starting_structure": "a calculated one from the Alexandria database"}, "ground_state": {"method": "r²SCAN+rVV10", "program": "our DFT code", "energy_above_hull_meV_per_atom": 29, "magnetic_order": "none"}, "notes_on_the_results": {"notes": ["Part of Ac 6d lies far down, among the s bands, which pull its lower mark down to −10.0 eV, and can pull its centre too, which comes out at −2.58 eV, so neither is given as a value.", "Part of Sb 5p lies far down, among the s bands, which pull its lower mark down to −7.7 eV, and can pull its centre too, which comes out at −3.10 eV, so neither is given as a value.", "The highest energy at which K 3p holds most of the states is −13.24 eV, and the next band begins 1.85 eV above that."]}, "run_times": {"this_property": ["Our DFT code, r²SCAN+rVV10 single point with density of states (8 atoms, 72 k-points, 672-point k-mesh for the density of states): 57 s on 16 vCPUs (Intel Xeon)."]}}